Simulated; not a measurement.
{"formula": "Sr2B5O9Cl", "space_group": "Pnn2", "property": "Bader charges", "method": {"name": "r²SCAN, with Bader's analysis of the density", "program": "our DFT code", "known_error": "In our tests on over 100 crystals, our DFT code's and VASP's mean charges of an element differed by 0.01 e in the median, and by about 0.3 e at most, in perchlorates, where our DFT code's match a calculation with all the electrons."}, "notes": ["A Bader charge is not an oxidation state: in a salt it's usually smaller, and in an alloy it also counts how the atoms share the space.", "Our own script averages the atoms' charges, and gives any maximum of the density on a bond between two like atoms of a non-metal or metalloid to those atoms.", "The remaining notes are on the crystal's structure and ground state.", "The gap in r²SCAN is typically 20 to 30% too narrow, by our tests."], "values": {"mean_charges_e": {"Sr": 1.68, "B": 2.43, "O": -1.64, "Cl": -0.82}, "mean_basin_volumes_Å3": {"Sr": 17.4, "B": 1.4, "O": 14.4, "Cl": 33.5}}, "structure": {"cell": {"a": 11.324, "b": 11.422, "c": 6.5}, "sites": [["Sr", "4c", 0.0468, 0.2476, 0], ["Sr", "4c", 0.2411, 0.4727, 0.3375], ["B", "4c", 0.0045, 0.7495, 0.4664], ["B", "4c", 0.1765, 0.7267, 0.6942], ["B", "4c", 0.2044, 0.8122, 0.3417], ["B", "4c", 0.2174, 0.2058, 0.5244], ["B", "4c", 0.2354, 0.0357, 0.3011], ["O", "4c", 0.0483, 0.7172, 0.6524], ["O", "4c", 0.0765, 0.7894, 0.313], ["O", "4c", 0.1128, 0.2633, 0.4213], ["O", "4c", 0.1826, 0.7548, 0.912], ["O", "4c", 0.2096, 0.076, 0.4925], ["O", "4c", 0.2236, 0.2202, 0.7451], ["O", "4c", 0.2316, 0.8165, 0.5631], ["O", "4c", 0.2346, 0.6135, 0.6467], ["O", "4c", 0.2349, 0.9224, 0.2398], ["Cl", "2a", 0, 0, 0.895], ["Cl", "2b", 0, 0.5, 0.1438]], "relaxed_in": "r²SCAN", "starting_structure": "a measured one from the Crystallography Open Database"}, "ground_state": {"method": "r²SCAN", "program": "our DFT code", "energy_above_hull_meV_per_atom": 0, "magnetic_order": "none"}, "notes_on_the_results": {"notes": ["The basins leave out 2% of the cell, where the density is under 0.001 electrons per bohr³."]}, "run_times": {"this_property": ["Our DFT code, r²SCAN single point with Bader charges (68 atoms, 54 k-points): 79 s on 16 vCPUs (AMD EPYC)."]}}